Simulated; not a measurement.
{"formula": "Zr3Se2", "space_group": "I4/mmm", "property": "optical response and colour of a metal", "method": {"name": "r²SCAN+rVV10", "program": "dft", "known_error": "In our tests on 21 metals, its reflectance near 633 nm missed the measured one by 4 percentage points in the median, but by 19 to 28 in copper, TiN and AuAl₂, and in an earlier test by 38 in VN."}, "notes": ["The spectrum is that of independent particles, without local fields or spin–orbit coupling. The free electrons' damping isn't calculated, but taken as 0.1 eV. The transitions between bands are smeared by 0.1 eV, and their lifetimes, which would smooth peaks and dips, are left out.", "A reflectance is a flat surface's at normal incidence, and the colour is that of its mirror reflection in daylight. They and ε are means over polarisations. The film is free-standing and has that mean ε, and the sunlight is AM1.5G. The sphere is far smaller than the wavelength, and a value for a range is a mean over photon energy. The dip is the lowest clear local minimum from 390 to 750 nm, and its place is only rough.", "Local fields would change ε most for light polarised perpendicular to its layers.", "The lowest plasmon is taken as the first energy at which ε₁ rises through zero with an ε₂ under 2, or under 5 if that zero is sharp. The strongest peak of energy loss can lie far higher. Over 8 eV ε₁ often grazes zero, so the plasmon can be many eV wide, and another zero could have counted. Its energy hasn't been tested against measurement."], "values": {"unscreened_plasma_energy_of_free_electrons_eV": 3.45, "least_unscreened_plasma_energy_over_polarisations_eV": 0.86, "polarisation_of_plasmon_and_onset": "across c", "lowest_plasmon_eV": 18.89, "interband_onset_eV": null, "reflectance_percent": {"450 nm": 33, "550 nm": 40, "633 nm": 42, "650 nm": 43}, "permittivity_at_633_nm": {"ε1": 5.5, "ε2": 10}, "dip_in_reflectance": {"wavelength_nm": 450, "reflectance_percent": 33}, "interband_ε2": {"0.5 eV": 14, "0.75 eV": 8.6, "1 eV": 17, "1.25 eV": 19, "1.5 eV": 16, "2 eV": 10, "3 eV": 9.1, "5 eV": 12}, "colour_CIELAB": {"L*": 69, "a*": 1, "b*": 8, "C*": 8}, "sunlight_absorbed_by_an_opaque_piece_percent": 56, "daylight_through_a_10_nm_film_percent": 39, "width_of_hyperbolic_range_eV": 0.17, "absorption_of_a_small_sphere_in_water_um2_per_um3": {"400 to 700 nm": 15, "700 to 1350 nm": 5.3}, "mean_interband_ε2_from_800_to_2500_nm": 15}, "structure": {"cell": {"a": 3.626, "c": 16.459}, "sites": [["Zr", "2a", 0, 0, 0], ["Zr", "4e", 0, 0, 0.3865], ["Se", "4e", 0, 0, 0.1717]], "relaxed_in": "r²SCAN+rVV10", "starting_structure": "a guess, made by putting other elements into a known structure and scaling its cell"}, "ground_state": {"method": "r²SCAN+rVV10", "program": "dft", "energy_above_hull_meV_per_atom": 65, "magnetic_order": "none"}, "notes_on_the_results": {"notes": ["The free electrons' plasma energy is 3.45 eV (4.2 across c and 0.9 along c). The plasmon is given for light polarised across c, where the crystal conducts best. That polarisation's ε₁ first rises through zero at 0.79 eV, but with an ε₂ of 10 that is too damped to count as a plasmon. The lowest zero that is sharp, or has little loss, is the plasmon at 18.89 eV.", "Up to 8 eV, the mean ε₂ of the transitions between bands has local peaks of 14 at 0.5 eV, 19 at 1.2 eV, 13 at 4.0 eV and 14 at 4.9 eV. For light polarised across c, the ε₂ of the transitions between bands is already over 1 at 0.3 eV, the lowest energy that is looked at, so no onset is given. A clear window, in which it stays under 1 just above the plasmon, is looked for only where the plasmon lies under 5 eV.", "At 633 nm, depending on the polarisation, it reflects 43% across c and 39% along c, a contrast of 4 points.", "Between 0.5 and 5 eV, a small sphere of it in water absorbs with its most prominent peak at 2.56 eV, where its cross-section for each volume is 17 μm² per μm³ and ε is 3.1 + 7.5i for the polarisation that absorbs most. By 5 eV that cross-section has risen further, to 40. The sphere's plasmon needs ε₁ near −3.5 and a small ε₂.", "From 0.3 eV, the lowest energy that is looked at, to 0.47 eV the crystal is hyperbolic: ε₁ is negative for one polarisation and positive for another, and in both larger in size than ε₂. The loss matters least at 0.32 eV, where ε is −125 + 53i across c and 28 + 11i along c. Its upper end is set by the positive ε₁, and just beyond it ε is 21 + 22i along c."]}, "run_times": {"this_property": ["r²SCAN+rVV10 single point with independent-particle optics (5 atoms, 576 k-points, 47 empty bands): 14 min on 4 vCPUs (Intel Xeon)."]}}